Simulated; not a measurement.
{"title": "On HfF₄(-111), AlCl(CH₃)₂ hands one Cl to one Hf atom, and leaves with one of the surface's halogen atoms", "sort": "barrier of a ligand exchange", "process": "A model of a step in thermal atomic layer etching. Materials and reagents are varied systematically, so this pair needn't be a known or workable etch.", "equation": "F* + AlCl(CH₃)₂ → Cl* + AlF(CH₃)₂", "notation": "A star marks what is bound to the surface. Each gas is the one written molecule, though some would condense or form dimers, as those of Al and Ga do strongly.", "surface": "HfF₄(-111). The reacting atom is one of the top Hf atoms, chosen for its low coordination. It starts with 6 F as neighbours, of which 2 F are terminal. Only paths that hand the ligand to that atom were searched.", "series": [{"series": "On fluorides and fluorinated surfaces, AlCl(CH₃)₂ hands one Cl to a metal atom, and leaves with one of the surface's halogen atoms", "what_changes": "the surface", "here": "HfF₄(-111)"}, {"series": "On surfaces of HfF₄, AlCl(CH₃)₂ hands one Cl to a metal atom, and leaves with one of the surface's halogen atoms", "what_changes": "the face or the site", "here": "HfF₄(-111)"}, {"series": "On HfF₄(-111), a reagent hands one Cl to one Hf atom, and leaves with one of the surface's halogen atoms", "what_changes": "the reagent", "here": "AlCl(CH₃)₂"}, {"series": "On HfF₄(-111), a compound of Al hands one Cl to one Hf atom, and leaves with one of the surface's halogen atoms", "what_changes": "the ligands that stay", "here": "AlCl(CH₃)₂"}, {"series": "On HfF₄(-111), Al(CH₃)₂L hands one L to one Hf atom, and leaves with one of the surface's halogen atoms", "what_changes": "the ligand L", "here": "Cl"}], "method": {"slab": "The slab was cut from the crystal, at r²SCAN+rVV10's lattice, as a stoichiometric and nonpolar one whose ending the learned potential PET-MAD chose. Both its sides were relaxed in r²SCAN+rVV10 before its lowest atoms were held. For this record DFT relaxed all but the 69 held atoms of the slab's 195 (Hf₃₉F₁₅₆), in a periodic cell of 12.51 by 15.25 Å at 111° (1.78 nm²) that is 32.5 Å high.", "dft": "Plane-wave PAW DFT, with a cutoff of 570 eV (around which the plane waves fade out), the Γ point alone, Gaussian smearing of 0.02 eV and a dipole correction. Each gas is one molecule in a box, at the same cutoff. Structures were converged on r²SCAN+rVV10's own forces, to 0.03 eV/Å unless a doubt says otherwise, by our optimiser, in which a learned potential only chooses the next point. Each energy is then a single point with a search for lower electronic states, magnetic ones included. The values in HSE06-D3(BJ), rev-vdW-DF2, RPBE and ωB97M-V are such single points on r²SCAN+rVV10's structures, and not those methods' own minima or saddles. RPBE has no dispersion term, so can put a state that dispersion binds, as it does a large adsorbed molecule, far too high.", "search": "Paths were searched with the potential PET-MAD (PET-MAD-S 1.6, learned from r²SCAN without spin), with D3(BJ) added. From 14 choices of reacting atoms it relaxed 224 poses with the bonds half made, tried to climb from 43 of them to saddles, and drove the bonds from 20 other starts, and found 31 paths, repeats included. The choices were of these sorts: Al goes to a terminal F of the same Hf atom; Al goes to a bridging F of the same Hf atom; Al goes to a terminal F that isn't bonded to that Hf atom; Al goes to a bridging F that isn't bonded to that Hf atom. 3 of the lowest paths were then tried in DFT. The record gives one that runs downhill from the gas if there is one, and otherwise the lowest, preferring those without side reactions. Each saddle has a negative curvature in DFT, and was followed down on both sides. A lower path, or another reaction altogether, may exist. Any barrier between the gas and the path's start wasn't searched for in DFT. Where a path's products lie above its saddle, it was ranked mostly by their energy in the potential. The potential also searched for deeper bound states, from about 30 starts in which the ligand had already passed.", "zero_point_terms": "They are harmonic, from the vibrations of 17 atoms at and around the reacting bonds, with all the others held.", "warnings": "The optimiser's points go through the program's interface for dynamics, which can warn of a trajectory's energy whenever the search jumps to an unrelated structure. A real change of electronic state at a given structure shows against its single point, and is then listed as a doubt."}, "known_errors": ["This sort missed our check against the temperatures at which chlorosilanes begin to exchange Cl for F on fluoride powders, which tests only an order. Over 14 cases, the path's highest point over the free reagent in r²SCAN+rVV10 put 16 of 22 like pairs (73%) in the measured order, where the mark was 75% and chance gives 50%. No other reagent or sort of surface was tested. Si(CH₃)₄, which doesn't react, lay above SiCl₄ on 5 of the 5 fluorides that have both values, where the mark was 5 of 6. No single step's measured barrier was found.", "A search with twice the effort and another seed led DFT to a highest saddle or a product over 0.1 eV lower in 8 of 28 repeated cases (by up to 1.19 eV), and to another sort of outcome in 3. On bare oxides alone, it found a lower one in 4 of 7. A finer k-mesh changed 14 cases' energies by 0.003 eV on average (0.4% of their mean size), and by at most 0.01.", "Molecules and crystals passed our check of the changes between like cases, against measured or tabulated enthalpies, which include the vibrations that these energies lack. r²SCAN+rVV10's mean errors, with their shares of the enthalpies' mean size, were 0.17 eV (5%) for 19 sublimations of halides, 0.10 eV (9%) for 13 gaseous dimers and adducts, 0.31 eV (33%) for 9 gas reactions that each exchange two to four F for Cl (half of it from InF₃ alone) and 0.33 eV (35%) for 4 reactions that form gaseous acetylacetonates. In the first two groups its values mostly lie above the enthalpies. On r²SCAN+rVV10's structures the four shares were 4, 8, 50 and 52% in HSE06-D3(BJ); 11, 10, 39 and 46% in rev-vdW-DF2; 43, 42, 41 and 53% in RPBE; 4, 5, 35 and 24% in ωB97M-V.", "Energies are electronic ones, extrapolated to no smearing, with no zero-point, thermal or entropy terms and no spin–orbit coupling. They hold for this slab and coverage, and the slab's size wasn't varied for this case."], "reacting_bonds": {"site_and_mechanism": "Al goes to a terminal F of the same Hf atom", "bonds_to_form": ["Cl197–Hf13", "Al196–F174"], "bonds_to_break": ["Al196–Cl197"], "bonds_free_to_break_or_stay": ["F174–Hf13"]}, "outcome": "One saddle was found on the path. This path's largest rise is from the path's start to the products apart. Off this path, a larger rise is the leaving molecule's desorption (with any later settling of the surface), after the exchange, from the most strongly bound state that a separate search found.", "values": [{"quantity": "barrier", "definition": "The energy of the saddle less that of the path's start.", "eV": {"r²SCAN+rVV10": 0.13, "HSE06-D3(BJ)": 0.2, "rev-vdW-DF2": 0.19, "RPBE": 0.38, "ωB97M-V": 0.12}, "agreement": "The slab's 4 methods with dispersion span 0.08 eV, or 62% of r²SCAN+rVV10's value.", "zero_point_term_to_add_eV": {"r²SCAN+rVV10": 0.0}}, {"quantity": "saddle's energy from the gas", "definition": "The energy of the saddle less that of the reactants apart. It's negative where the saddle lies below the gas's level.", "eV": {"r²SCAN+rVV10": -1.61, "HSE06-D3(BJ)": -1.44, "rev-vdW-DF2": -1.18, "RPBE": 0.17, "ωB97M-V": -1.58}, "agreement": "The slab's 4 methods with dispersion agree on the sign, and span 0.43 eV, or 27% of r²SCAN+rVV10's value. RPBE, without dispersion, has the opposite sign to r²SCAN+rVV10.", "zero_point_term_to_add_eV": {"r²SCAN+rVV10": 0.08}}, {"quantity": "reverse barrier", "definition": "The energy of the saddle less that of the path's end.", "eV": {"r²SCAN+rVV10": 0.12, "HSE06-D3(BJ)": 0.14, "rev-vdW-DF2": 0.11, "RPBE": 0.15, "ωB97M-V": 0.09}, "agreement": "The slab's 4 methods with dispersion span 0.05 eV, or 42% of r²SCAN+rVV10's value.", "zero_point_term_to_add_eV": {"r²SCAN+rVV10": 0.0}}, {"quantity": "largest rise", "definition": "Each method's own largest rise from one state to a later one, between the reactants and the products, among the path's states that it calculated. In r²SCAN+rVV10 it's from the path's start to the products apart.", "eV": {"r²SCAN+rVV10": 1.74, "HSE06-D3(BJ)": 1.6, "rev-vdW-DF2": 1.35, "RPBE": 0.38, "ωB97M-V": 1.68}, "agreement": "The slab's 4 methods with dispersion span 0.39 eV, or 22% of r²SCAN+rVV10's value.", "zero_point_term_to_add_eV": {"r²SCAN+rVV10": -0.08}}, {"quantity": "adsorption energy", "definition": "The energy of the path's start less that of the reactants apart. It's negative where the gas binds. That state is a chemically bound adduct, with Al196–F174 formed. Only places near the reacting sites were searched.", "eV": {"r²SCAN+rVV10": -1.75, "HSE06-D3(BJ)": -1.64, "rev-vdW-DF2": -1.37, "RPBE": -0.21, "ωB97M-V": -1.7}, "agreement": "The slab's 4 methods with dispersion agree on the sign, and span 0.38 eV, or 22% of r²SCAN+rVV10's value. RPBE, without dispersion, has the same sign as r²SCAN+rVV10.", "zero_point_term_to_add_eV": {"r²SCAN+rVV10": 0.08}}, {"quantity": "reaction energy", "definition": "The energy of the products apart less that of the reactants apart. It's negative where the step releases energy. The surface after was relaxed from this path's end, and may not be in its lowest form.", "eV": {"r²SCAN+rVV10": -0.01, "HSE06-D3(BJ)": -0.03, "rev-vdW-DF2": -0.01, "RPBE": 0.11, "ωB97M-V": -0.02}, "agreement": "The slab's 4 methods with dispersion agree on the sign, and span 0.02 eV.", "zero_point_term_to_add_eV": {"r²SCAN+rVV10": 0.0}}, {"quantity": "reaction energy before anything leaves", "definition": "The energy of the path's end less that of the reactants apart.", "eV": {"r²SCAN+rVV10": -1.74, "HSE06-D3(BJ)": -1.57, "rev-vdW-DF2": -1.29, "RPBE": 0.02, "ωB97M-V": -1.67}, "agreement": "The slab's 4 methods with dispersion agree on the sign, and span 0.45 eV, or 26% of r²SCAN+rVV10's value.", "zero_point_term_to_add_eV": {"r²SCAN+rVV10": 0.08}}, {"quantity": "desorption energy of what leaves", "definition": "The energy of the products apart less that of the path's end. It includes the surface's relaxation afterwards, and no barrier to it was searched for.", "eV": {"r²SCAN+rVV10": 1.73, "HSE06-D3(BJ)": 1.54, "rev-vdW-DF2": 1.27, "RPBE": 0.08, "ωB97M-V": 1.65}, "agreement": "The slab's 4 methods with dispersion agree on the sign, and span 0.46 eV, or 27% of r²SCAN+rVV10's value. RPBE, without dispersion, has the same sign as r²SCAN+rVV10.", "zero_point_term_to_add_eV": {"r²SCAN+rVV10": -0.08}}, {"quantity": "energy of the deepest bound state that a separate search found", "definition": "From the reactants apart. The potential proposed it, and DFT relaxed it. The way into it wasn't calculated. In it the exchange is done, and the molecule that is to leave is still adsorbed. It has the bonds Hf13–F175 2.07, Hf13–Cl197 2.31, F174–Al196 1.84, F175–Al196 1.84, Al196–C198 1.93 and Al196–C202 1.93 Å.", "eV": {"r²SCAN+rVV10": -1.85, "HSE06-D3(BJ)": -1.75, "rev-vdW-DF2": -1.52, "RPBE": -0.69, "ωB97M-V": -1.8}, "agreement": "The slab's 4 methods with dispersion agree on the sign, and span 0.33 eV, or 18% of r²SCAN+rVV10's value. RPBE, without dispersion, has the same sign as r²SCAN+rVV10."}, {"quantity": "rise from that state", "definition": "The energy of the leaving gas and the surface after the step, less that state's. It is the leaving molecule's desorption (with any later settling of the surface), after the exchange, from the most strongly bound state that a separate search found. It matters only if the molecule reaches that state. The other values count from the path's own states.", "eV": {"r²SCAN+rVV10": 1.84, "HSE06-D3(BJ)": 1.72, "rev-vdW-DF2": 1.51, "RPBE": 0.79, "ωB97M-V": 1.78}, "agreement": "The slab's 4 methods with dispersion span 0.33 eV, or 18% of r²SCAN+rVV10's value."}], "rate_constants": {"about": "log₁₀ of rates in s⁻¹ over one saddle at one site, by harmonic transition-state theory. Each takes its method's energies, and r²SCAN+rVV10's quantum vibrations of the atoms that the zero-point terms cover, with those under 50 cm⁻¹ raised to that. The spread is that of the methods with dispersion. It isn't the whole error, since tunnelling, other paths, anharmonic motion and the other atoms' entropy are left out. None is given where a barrier is too low for the theory, or from a molecule that the method binds by under 3kT. They haven't been checked against measurements, and aren't rates of growth or etching.", "tables": [{"of": "From the path's start over the saddle. The molecule can desorb instead, so this doesn't rank gases by how readily they react. The products lie above this saddle, so the whole step can be far slower.", "rates": [{"celsius": 150, "log10_per_second": {"r²SCAN+rVV10": 10.6, "HSE06-D3(BJ)": 9.8, "rev-vdW-DF2": 10.0, "RPBE": 7.6, "ωB97M-V": 10.8}, "spread_in_decades": 1.0}, {"celsius": 250, "log10_per_second": {"r²SCAN+rVV10": 10.9, "HSE06-D3(BJ)": 10.3, "rev-vdW-DF2": 10.4, "RPBE": null, "ωB97M-V": 11.1}, "spread_in_decades": 0.8}, {"celsius": 350, "log10_per_second": {"r²SCAN+rVV10": 11.1, "HSE06-D3(BJ)": 10.6, "rev-vdW-DF2": 10.7, "RPBE": null, "ωB97M-V": 11.3}, "spread_in_decades": 0.7}]}, {"of": "Backwards from the path's end over the saddle. The molecule can desorb instead, so this doesn't rank gases by how readily they react.", "rates": [{"celsius": 150, "log10_per_second": {"r²SCAN+rVV10": 10.9, "HSE06-D3(BJ)": 10.7, "rev-vdW-DF2": 11.0, "RPBE": null, "ωB97M-V": 11.2}, "spread_in_decades": 0.5}, {"celsius": 250, "log10_per_second": {"r²SCAN+rVV10": 11.2, "HSE06-D3(BJ)": 11.0, "rev-vdW-DF2": 11.3, "RPBE": null, "ωB97M-V": 11.5}, "spread_in_decades": 0.5}, {"celsius": 350, "log10_per_second": {"r²SCAN+rVV10": 11.4, "HSE06-D3(BJ)": 11.3, "rev-vdW-DF2": 11.5, "RPBE": null, "ωB97M-V": 11.6}, "spread_in_decades": 0.3}]}]}, "notes": ["The potential also found a route to the products apart with no saddle, whose top it puts at -0.1 eV, so the gas may be able to leave without crossing this one.", "The bond Al196–F174 is already made at the path's start, so the reagent is chemically bound there, and any barrier to that bond's forming is unknown."], "states": {"about": "All of these are r²SCAN+rVV10's, unless a key names another method. An atom's number is its place in the cell, and a bonded neighbour is any atom within about 1.3 times the sum of the covalent radii, which at a saddle can be a mere contact. Energies count from the surface before the step, with any arriving gas far away. An imaginary wavenumber is from DFT's curvature along a direction that the optimiser's model gave, so its size is a lower limit. A slab's gap and edges are those of the whole thin slab at its k-points, surface states and underside included, so they aren't the material's own. Where a molecule has no bound empty level, its LUMO is a state of its box. The dipole is the whole cell's, and is positive where its positive end is on top.", "in_order": [{"state": "the surface before the step", "is": "a minimum", "lengths_Å": {"F174–Hf13": 1.88}, "bonded_neighbours_Å": {"Hf13": "F174 1.88, F175 1.88, F153 2.07, F76 2.08, F77 2.09, F82 2.13", "F174": "Hf13 1.88"}, "bader_charges_e": {"Hf13": 2.89, "F174": -0.68}, "gap_eV": {"r²SCAN+rVV10": 6.02, "HSE06-D3(BJ)": 7.61}, "band_edges_from_the_vacuum_eV": {"r²SCAN+rVV10": {"highest_filled": -10.51, "lowest_empty": -4.49}, "HSE06-D3(BJ)": {"highest_filled": -11.7, "lowest_empty": -4.09}}, "dipole_e_Å": -0.11}, {"state": "the arriving gas", "is": "a molecule of AlC₂H₆Cl", "lengths_Å": {"Al196–Cl197": 2.11}, "bonded_neighbours_Å": {"Al196": "C202 1.94, C198 1.94, Cl197 2.11", "Cl197": "Al196 2.11"}, "bader_charges_e": {"Al196": 2.36, "Cl197": -0.85}, "homo_lumo_gap_eV": {"r²SCAN+rVV10": 5.82, "HSE06-D3(BJ)": 6.49}}, {"state": "the path's start", "is": "a minimum", "energy_eV": -1.75, "lengths_Å": {"Cl197–Hf13": 2.53, "Al196–F174": 1.81, "Al196–Cl197": 2.33, "F174–Hf13": 2.07}, "bonded_neighbours_Å": {"Hf13": "F175 1.88, F174 2.07, F77 2.08, F82 2.09, F153 2.11, F76 2.14, Cl197 2.53", "F174": "Al196 1.81, Hf13 2.07", "Al196": "F174 1.81, C202 1.93, C198 1.93, Cl197 2.33", "Cl197": "Al196 2.33, Hf13 2.53"}, "bader_charges_e": {"Hf13": 2.87, "F174": -0.83, "Al196": 2.42, "Cl197": -0.73, "sum over the atoms from the gas": 0.21}, "gap_eV": {"r²SCAN+rVV10": 3.06, "HSE06-D3(BJ)": 4.11}, "dipole_e_Å": 0.18}, {"state": "the saddle", "is": "a saddle", "energy_eV": -1.61, "lengths_Å": {"Cl197–Hf13": 2.42, "Al196–F174": 1.78, "Al196–Cl197": 2.67, "F174–Hf13": 2.11}, "angles_deg": {"Al196–Cl197–Hf13": 84, "F174–Hf13–Cl197": 77, "Cl197–Al196–F174": 76, "Hf13–F174–Al196": 123}, "imaginary_wavenumber_per_cm": 107, "bonded_neighbours_Å": {"Hf13": "F175 1.88, F77 2.09, F82 2.11, F174 2.11, F153 2.15, F76 2.15, Cl197 2.42", "F174": "Al196 1.78, Hf13 2.11", "Al196": "F174 1.78, F183 2.37, C202 1.92, C198 1.93, Cl197 2.67", "Cl197": "Hf13 2.42, Al196 2.67"}, "bader_charges_e": {"Hf13": 2.85, "F174": -0.84, "Al196": 2.43, "Cl197": -0.68}, "gap_eV": {"r²SCAN+rVV10": 3.08, "HSE06-D3(BJ)": 4.14}, "dipole_e_Å": 0.08, "other_bonds_since_the_reactants": "F183–Al196 formed"}, {"state": "the path's end", "is": "a minimum", "energy_eV": -1.74, "lengths_Å": {"Cl197–Hf13": 2.35, "Al196–F174": 1.79, "Al196–Cl197": 3.44, "F174–Hf13": 2.1}, "bonded_neighbours_Å": {"Hf13": "F175 1.88, F174 2.10, F77 2.10, F82 2.14, F153 2.19, F76 2.21, Cl197 2.35", "F174": "Al196 1.79, Hf13 2.10", "Al196": "F174 1.79, F183 1.90, C202 1.93, C198 1.94", "Cl197": "Hf13 2.35"}, "bader_charges_e": {"Hf13": 2.83, "F174": -0.85, "Al196": 2.46, "Cl197": -0.63}, "gap_eV": {"r²SCAN+rVV10": 2.94, "HSE06-D3(BJ)": 4.01}, "dipole_e_Å": -0.04, "other_bonds_since_the_reactants": "F183–Al196 formed"}, {"state": "the surface after the step", "is": "a minimum", "lengths_Å": {"Cl197–Hf13": 2.31}, "bonded_neighbours_Å": {"Hf13": "F175 1.88, F153 2.06, F76 2.07, F77 2.08, F82 2.12, Cl197 2.31", "Cl197": "Hf13 2.31"}, "bader_charges_e": {"Hf13": 2.81, "Cl197": -0.6}, "gap_eV": {"r²SCAN+rVV10": 4.68, "HSE06-D3(BJ)": 5.77}, "band_edges_from_the_vacuum_eV": {"r²SCAN+rVV10": {"highest_filled": -9.17, "lowest_empty": -4.48}, "HSE06-D3(BJ)": {"highest_filled": -9.85, "lowest_empty": -4.08}}, "dipole_e_Å": -0.09}, {"state": "the leaving gas", "is": "a molecule of AlC₂H₆F", "lengths_Å": {"Al196–F174": 1.66}, "bonded_neighbours_Å": {"F174": "Al196 1.66", "Al196": "F174 1.66, C198 1.94, C202 1.94"}, "bader_charges_e": {"F174": -0.89, "Al196": 2.41}, "homo_lumo_gap_eV": {"r²SCAN+rVV10": 6.15, "HSE06-D3(BJ)": 6.69}}]}, "structures": {"about": "Positions in Å of the reacting groups and the atoms that hold them, with the vacuum along +z. The minima and saddles are r²SCAN+rVV10's. The slab is periodic in its plane, so two bonded atoms may be printed a cell apart.", "the path's start": "Hf13 6.31 10.28 19.50; F76 5.38 11.86 18.40; F77 7.38 10.49 17.73; F82 4.83 9.46 18.27; F153 6.86 8.29 19.08; F174 7.06 12.10 20.14; F175 4.97 10.21 20.81; F183 7.73 15.11 19.73; Al196 8.48 12.07 21.27; Cl197 8.15 9.76 21.15; C198 9.98 12.47 20.12; H199 9.97 13.53 19.91; H200 10.95 12.21 20.55; H201 9.88 11.90 19.19; C202 7.98 12.73 23.01; H203 8.11 13.82 23.07; H204 6.94 12.51 23.24; H205 8.59 12.29 23.80", "the saddle": "Hf13 6.21 10.32 19.44; F76 5.13 11.58 18.08; F77 7.38 10.53 17.72; F82 4.75 9.21 18.41; F153 6.93 8.33 19.06; F174 6.80 12.33 19.65; F175 4.82 10.51 20.69; F183 7.70 14.93 19.70; Al196 8.03 12.87 20.82; Cl197 7.90 10.23 21.18; C198 9.79 12.68 20.03; H199 10.18 13.66 19.77; H200 10.50 12.21 20.71; H201 9.73 12.04 19.15; C202 7.31 13.53 22.48; H203 7.60 14.57 22.65; H204 6.22 13.49 22.48; H205 7.66 12.94 23.33", "the path's end": "Hf13 6.26 10.32 19.51; F76 5.18 11.67 18.14; F77 7.37 10.58 17.74; F82 4.79 9.27 18.37; F153 6.94 8.32 18.95; F174 6.83 12.32 19.82; F175 4.78 10.50 20.65; F183 7.72 14.90 19.72; Al196 8.01 13.31 20.72; Cl197 7.81 9.91 21.24; C198 9.73 12.62 20.12; H199 10.49 13.40 20.08; H200 10.09 11.84 20.79; H201 9.65 12.14 19.13; C202 7.36 13.79 22.46; H203 7.93 14.61 22.90; H204 6.32 14.10 22.43; H205 7.43 12.94 23.16", "the deeper bound state": "Hf13 6.33 10.30 19.49; F76 5.58 12.01 18.48; F77 7.31 10.48 17.69; F82 4.79 9.53 18.27; F153 7.05 8.38 18.96; F174 5.96 9.05 21.10; F175 4.75 11.00 20.63; Al196 4.60 9.85 22.05; Cl197 8.06 11.42 20.53; C198 5.34 10.71 23.62; H199 6.23 11.30 23.38; H200 4.62 11.40 24.08; H201 5.62 9.99 24.39; C202 3.03 8.75 21.85; H203 3.08 7.85 22.48; H204 2.11 9.28 22.14; H205 2.87 8.41 20.83"}, "run_times": ["search for a molecule's low forms with the learned potential OrbMol-v2, 2 runs (10 atoms): 18 to 21 s each on 8 vCPUs (AMD EPYC).", "search for the step's paths with the learned potential PET-MAD and D3(BJ) (205 atoms): 10,533 s on 16 vCPUs (Intel Xeon).", "r²SCAN+rVV10 relaxation, with the learned potential PET-MAD choosing the steps, 12 runs (195 to 205 atoms): 155 to 1,101 s each on 16 vCPUs (AMD EPYC, Intel Xeon).", "r²SCAN+rVV10 single point, with a search for lower electronic states, 15 runs (195 to 205 atoms): 213 to 1,318 s each on 16 vCPUs (AMD EPYC, AMD EPYC 9755, Intel Xeon).", "r²SCAN+rVV10 relaxation of a molecule in the DFT code, with the learned potential PET-MAD choosing the steps, 3 runs (10 atoms): 19 to 25 s each on 8 vCPUs (AMD EPYC, Intel Xeon).", "r²SCAN+rVV10 single point of a molecule in the DFT code, with a search for lower electronic states, 5 runs (10 atoms): 26 to 54 s each on 8 vCPUs (AMD EPYC, AMD EPYC 9755).", "r²SCAN+rVV10 search for saddles and their ends in the DFT code, with the learned potential PET-MAD choosing the steps (205 atoms): 3,141 s on 16 vCPUs (AMD EPYC).", "rev-vdW-DF2 single point of a molecule in the DFT code, with a search for lower electronic states, 4 runs (10 atoms): 18 to 37 s each on 8 vCPUs (AMD EPYC, AMD EPYC 9755).", "RPBE single point of a molecule in the DFT code, with a search for lower electronic states, 4 runs (10 atoms): 11 to 33 s each on 8 vCPUs (AMD EPYC, Intel Xeon).", "HSE06-D3(BJ) single point of a molecule in the DFT code, with a search for lower electronic states, 4 runs (10 atoms): 29 to 37 s each on 8 vCPUs (AMD EPYC).", "ωB97M-V single point of a molecule in the DFT code, with a search for lower electronic states, 2 runs (10 atoms): 50 to 191 s each on 8 vCPUs (AMD EPYC, Intel Xeon).", "rev-vdW-DF2 single point, with a search for lower electronic states, 4 runs (195 to 205 atoms): 122 to 181 s each on 16 vCPUs (AMD EPYC, Intel Xeon).", "RPBE single point, with a search for lower electronic states, 4 runs (195 to 205 atoms): 140 to 196 s each on 16 vCPUs (Intel Xeon).", "HSE06-D3(BJ) single point, with a search for lower electronic states, 3 runs (195 atoms): 29 to 31 s each on one H200.", "ωB97M-V single point, with a search for lower electronic states, 3 runs (195 atoms): 92 to 128 s each on one H200.", "rev-vdW-DF2 single points on 4 structures in the DFT code, with a search for lower electronic states (205 atoms): 641 s on 16 vCPUs (AMD EPYC).", "RPBE single points on 4 structures in the DFT code, with a search for lower electronic states (205 atoms): 1,135 s on 16 vCPUs (Intel Xeon).", "HSE06-D3(BJ) single points on 4 structures in the DFT code, with a search for lower electronic states (205 atoms): 145 s on one H100.", "ωB97M-V single points on 4 structures in the DFT code, with a search for lower electronic states (205 atoms): 459 s on one H100.", "r²SCAN+rVV10 force constants by finite differences in the DFT code, 5 runs (195 to 205 atoms): 798 to 4,064 s each on 16 vCPUs (AMD EPYC, AMD EPYC 9755, Intel Xeon).", "r²SCAN+rVV10 force constants by finite differences in the DFT code, 2 runs (10 atoms): 241 to 328 s each on 8 vCPUs (AMD EPYC).", "search for bound states with the learned potential PET-MAD and D3(BJ) (205 atoms): 604 s on 16 vCPUs (AMD EPYC).", "HSE06-D3(BJ) single point, with a search for lower electronic states (205 atoms): 40 s on one H100.", "ωB97M-V single point, with a search for lower electronic states (205 atoms): 113 s on one H100.", "search for low forms with the learned potential PET-MAD and D3(BJ) (195 atoms): 2,137 s on 16 vCPUs (AMD EPYC).", "r²SCAN+rVV10 relaxation of a molecule in the DFT code, with the learned potential OrbMol-v2 choosing the steps, 2 runs (10 atoms): 19 to 28 s each on 16 vCPUs (AMD EPYC).", "a run of the DFT code that needed more memory, 2 runs (10 atoms): 33 to 49 s each on 8 vCPUs (AMD EPYC).", "ωB97M-V single point of a molecule in the DFT code, with a search for lower electronic states, 2 runs (10 atoms): 17 to 19 s each on one H200."]}